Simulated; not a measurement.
{"step": "Si2Cl6* → 2 SiCl3*", "covered_by": "Cl*, 8 in the cell, or 6.5 a nm²", "face": "tetragonal MoSi₂(112)", "about": "Part of a network of reactions for the thermal atomic layer deposition of MoSi2 on itself. The slab was cut from the crystal at rev-vdW-DF2's lattice (a = 3.215, c = 7.867 Å), and is 8.3 Å thick, with its lowest 57% of atoms held and Si outermost. In rev-vdW-DF2 it had the lowest surface energy of 19 endings of 9 low-index faces that aren't polar, each in its smallest cell, at chemical potentials midway between those of the film's equilibria with its two neighbouring solids. In rev-vdW-DF2's tests of this slab with Cl, CO and an adatom, a finer k-mesh than the energies' moved an energy of adsorption by up to 0.02 eV (1.8%), a wider cell (where the site was the same) by 0.03 eV (2.3%), and more held layers by 0.09 eV (7.4%), where the percentages are of those energies' mean size. Its outer atoms shift off their symmetric places, in patterns that lie within 0.02 eV a cell of one another. The film is taken to be this form of the crystal, though it may grow in another, or be amorphous.", "method": "Plane-wave PAW DFT in our DFT code. rev-vdW-DF2 made the structures and vibrations, from starts that learned potentials proposed, and r²SCAN+rVV10, optB88-vdW and RPBE are single points on those structures. optB88-vdW is close kin to rev-vdW-DF2, so their agreement shows little. RPBE has no dispersion, so it binds large fragments too weakly, to the slab and to each other. A star marks what is adsorbed. Energies are electronic, with no zero-point energy unless they say so. PET-MAD ran with D3 dispersion. The slab is Mo24Si60, with its lowest 48 atoms held, in a cell of 1.24 nm² by 30 Å, with a dipole correction. Its k-mesh is 2×2 shifted for structures and 3×3 for energies, which are extrapolated from a Gaussian smearing of 0.2 eV. Each energy had a search for lower electronic states. rev-vdW-DF2's also tested for a magnet, and the other methods have spin only where it found one. In a bond or a structure the slab's atoms are marked (s) and the layer's (l), and z is from the slab's highest atom under the layer alone. Atoms count as bonded within 1.22 times the sum of their covalent radii plus 0.1 Å, and hollows of different stacking aren't told apart. Wavenumbers are with the slab held still, so by the reduced mass the stretch of a bond to one of its atoms is too low, by up to about half where that atom is much the lighter. The layer is held still too, so the stretch of a heavy atom's bond to one of its light atoms can be several times too low. The layer's copies are spectators, and whatever the equation names is added to them. Every structure has that same count, which stay whole on the slab but are arranged anew, and its energy is taken against the layer alone, as its own search arranged it, which needn't be the lowest way. What is added can squeeze the spectators into the rest of a small cell, which can cost more than on a wide face at this coverage. Only a metal atom that is added, bare or in a complex, may bond to spectators, and not if one of its ligands is their like. Any other bond to one counts as another species, and so as another step. Whether such a layer would form, or last at a process's temperature, isn't tested here. Each reactant and product is at its lowest found, in a cell of its own with the whole layer. But Si2Cl6* was sought by landing the free molecule, so a lower form may lie behind a barrier. A path may pass through such a form, and the values still count from the given one.", "the_layer_alone_in_rev-vdW-DF2": {"copies_by_their_bonds": {"Cl to 1 Si": 6, "Cl to 1 Mo and 1 Si": 2}, "it_rebuilds_the_face": "It moves atoms of the slab by up to about 1.4 Å."}, "search": "The learned potential PET-MAD began 36 scans and 80 guesses with the bonds half made, tried tops in 272 further arrangements of the spectators, and refined the lowest. DFT tried 3 of its lowest paths, and a lower one may exist. Moves between sites, of the spectators too, are taken to be faster than the step.", "known_errors": ["Against 15 barriers of small molecules on Ru, Rh, Ir and NiAl, derived from measurements (three are those of functionals that match molecular beams, one of them RPBE), the mean absolute error was 0.41 eV (46% of the mean size) in rev-vdW-DF2, 0.50 (55%) in r²SCAN+rVV10, 0.35 (39%) in optB88-vdW and 0.16 (18%) in RPBE. On average rev-vdW-DF2 put the 7 from the gas 0.56 eV (77%) too low, the 5 splittings on the surface 0.29 eV (31%) too low and the 3 recombinations 0.28 eV (22%) too high. In rev-vdW-DF2, 29 differences between them of over 0.2 eV (0.87 on average) were 58% off, and 86% had the right sign. So rev-vdW-DF2 missed our pass mark (0.2 eV and 25%, with differences under 50% off and 85% right in sign). RPBE met it. Trends between faces are barely tested. No measured case had a halogen, a precursor or a large ligand, or was on Mo or a silicide.", "That check is of clean faces. Among spectators only two values were checked, water's binding among O on Ru and CO's barrier to burning among O on Rh (with 0.44 of a layer, against the measured 0.5), and the mean absolute error was 0.18 eV (20% of the mean size) in rev-vdW-DF2, 0.33 (37%) in r²SCAN+rVV10, 0.18 (21%) in optB88-vdW and 0.27 (30%) in RPBE. These are too few for a pass.", "A lower arrangement may exist. A fragment that is no step's reactant has seldom had such a start.", "Of 161 random states and tops on covered faces, a search twice as long from another seed found one lower by over 0.1 eV for 29 (18%), by 1.12 eV at most, and only a higher one for 25. It found one for 1 of the 2 that had none.", "In 14 random cases with no spin in the narrower cells, VASP's r²SCAN+rVV10 gave the saddles' heights over their two ends within 0.008 eV of this program's on average (1.0% of their mean size), and 0.04 eV at worst."], "outcome": "The top is a saddle that was converged on DFT's forces, with a negative curvature along its mode. DFT relaxations from its two sides gave the structures before and after it. Those could stop at 0.05 eV/Å, so either may be a shelf and no true minimum.", "top_above_the_reactants_eV": {"covered": {"rev-vdW-DF2": 3.49, "r²SCAN+rVV10": 3.82, "optB88-vdW": 3.61, "RPBE": 5.54, "range": "2.05 eV, 50% of their mean size (0.33 eV without RPBE)"}}, "top_above_the_free_molecule_eV": {"covered": {"rev-vdW-DF2": 2.98, "r²SCAN+rVV10": 3.29, "optB88-vdW": 2.89, "RPBE": 5.9, "range": "3.01 eV, 80% of their mean size (0.40 eV without RPBE)", "signs": "agree"}}, "rates": {"about": "By transition-state theory, at kT/h over the highest in free energy of the top and the two sides, with no tunnelling, diffusion or count of equivalent paths. Where two fragments meet, a constant is per site, and is to be multiplied by both coverages. The adsorbate's atoms vibrate harmonically on a rigid slab, with imaginary modes and those under 50 cm⁻¹ raised to that, which understates the entropy of what is loosely bound. They leave out the layer's own vibrations and the entropy of its arrangements. The products apart have no energy here, so no rise to them is counted.", "°C": [200, 300, 400], "forward": {"rev-vdW-DF2_zero_point_change_to_the_top_eV": -0.03, "rev-vdW-DF2_prefactor_over_the_top_at_300_°C_per_s": "8.2e+10", "log10_rate_constant_per_s": {"rev-vdW-DF2": [-25.9, -19.4, -14.9], "r²SCAN+rVV10": [-29.5, -22.4, -17.4], "optB88-vdW": [-27.2, -20.6, -15.9], "RPBE": [-47.7, -37.5, -30.3], "range": [21.8, 18.1, 15.4], "range_without_RPBE": [3.6, 3.0, 2.5]}}, "from_the_gas": {"about": "Of an ideal gas that is trapped at every collision, and then either leaves or takes this step, on 15 sites a nm². It assumes a free way to where the path begins, which may be a ready hole in the layer, so the real chance may be orders of magnitude lower.", "collisions_per_site_and_s_at_10_Pa": [4900.0, 4500.0, 4100.0], "log10_chance_per_collision_if_the_way_in_is_free": {"rev-vdW-DF2": [-38.0, -32.3, -28.3], "r²SCAN+rVV10": [-41.4, -35.1, -30.6], "optB88-vdW": [-37.1, -31.5, -27.6], "RPBE": [-69.1, -58.0, -50.1], "range": [32.0, 26.5, 22.5], "range_without_RPBE": [4.3, 3.6, 3.0]}}}, "in_rev-vdW-DF2": {"apart": {"Si2Cl6*": "it lies clear of the slab"}, "along_the_path": {"before": {"eV_against_the_top_on_the_structures_mesh": -0.06, "parting_Si2–Si5_Å": 2.46, "bonded": "Si to 1 Si; Cl to 1 Mo"}, "top": {"eV_against_the_top_on_the_structures_mesh": 0.0, "parting_Si2–Si5_Å": 2.78, "bonded": "Si to 1 Si; Cl to 1 Mo"}, "after": {"eV_against_the_top_on_the_structures_mesh": -0.18, "parting_Si2–Si5_Å": 3.46, "bonded": "Si to 1 Si (×2); Cl to 1 Mo and 1 Si"}}, "at_the_top": {"bonds_to_the_slab_Å": {"Si2–Si(s)": [2.67], "Cl7–Mo(s)": [2.6]}, "own_bonds_Å": {"Cl1–Si2": 2.1, "Si2–Cl3": 2.12, "Si2–Cl4": 2.1, "Si2–Si5": 2.78, "Si5–Cl6": 2.09, "Si5–Cl7": 2.31, "Si5–Cl8": 2.15}, "bader_charge_e": -0.6, "bader_charges_e": {"Cl1": -0.7, "Si2": 1.93, "Cl3": -0.68, "Cl4": -0.71, "Si5": 1.58, "Cl6": -0.69, "Cl7": -0.63, "Cl8": -0.69}, "work_function_eV": {"the_layer_alone": 5.66, "with_it": 5.81}, "wavenumbers_cm-1": "11i 58 63 67 85 92 106 109 122 122 129 144 174 180 197 206 238 250 279 395 434 456 487 490", "to_the_nearest_spectators_Å": ["Cl4–Cl(l) 3.17", "Cl8–Cl(l) 3.19", "Cl3–Cl(l) 3.26"]}}, "notes": ["The clean face's top is no saddle.", "In RPBE the reactant lies above the free molecule at this structure, so barriers and rates from that state mean little there."], "notes_on_the_results": {"doubts": ["Si2Cl6*, with the layer, moves an atom of the slab by about 1.36 Å, so it doesn't simply lie on the face as that was cut.", "The top, with the layer, moves an atom of the slab by about 1.46 Å, so it doesn't simply lie on the face as that was cut."]}, "run_times": ["a search for a fragment's layers with the learned potential PET-MAD (102 atoms): 1,778 s on 16 vCPUs (AMD EPYC).", "anneals by molecular dynamics, and relaxations with a learned potential, and not DFT (92 atoms): 120 s on one shared H100.", "relaxations with a learned potential, and not DFT (92 atoms): 1 s on one shared H100.", "rev-vdW-DF2 relaxation of a slab in our DFT code, 5 runs (92 atoms): 47 to 92 s each on 16 vCPUs (AMD EPYC, Intel Xeon).", "rev-vdW-DF2 single point on a slab in our DFT code, with a search for lower electronic states, 4 runs (92 to 100 atoms): 53 to 887 s each on 16 vCPUs (AMD EPYC, Intel Xeon).", "a search for a fragment's poses with the learned potential PET-MAD (92 atoms): 610 s on 16 vCPUs (AMD EPYC).", "a search for a step's saddles with the learned potential PET-MAD, 2 runs (92 to 100 atoms): 4,203 to 6,510 s each on 16 vCPUs (AMD EPYC, Intel Xeon).", "a search for a fragment's poses among spectators with the learned potential PET-MAD (100 atoms): 816 s on 16 vCPUs (Intel Xeon).", "rev-vdW-DF2 search for a saddle and its ends in our DFT code, with the learned potential PET-MAD choosing the steps (100 atoms): 1,313 s on 16 vCPUs (Intel Xeon).", "r²SCAN+rVV10 single point on a slab in our DFT code, with a search for lower electronic states, 2 runs (92 to 100 atoms): 138 to 280 s each on 16 vCPUs (AMD EPYC, Intel Xeon).", "optB88-vdW single point on a slab in our DFT code, with a search for lower electronic states, 2 runs (92 to 100 atoms): 54 to 181 s each on 16 vCPUs (AMD EPYC, Intel Xeon).", "RPBE single point on a slab in our DFT code, with a search for lower electronic states, 2 runs (92 to 100 atoms): 23 to 53 s each on 16 vCPUs (AMD EPYC, Intel Xeon).", "rev-vdW-DF2 force constants of an adsorbate by finite differences in our DFT code, 2 runs (100 atoms): 384 to 503 s each on 16 vCPUs (Intel Xeon)."]}